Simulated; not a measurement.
{"formula": "KCrGeSe3", "space_group": "P2_1/m", "property": "magnetocrystalline anisotropy and orbital moments", "method": {"name": "r²SCAN with spin–orbit coupling, in the projected form, by second variation", "program": "dft", "known_error": "On insulators with first-row d³ or high-spin d⁵ ions in our tests, it missed the measured anisotropy by up to 0.35 meV per magnetic atom. On eight of those in the DFT code, second variation missed by up to 0.13 meV, which was half of that crystal's measured value, and gave the wrong sign for one with a tiny anisotropy. r²SCAN has no unique form for spins that can tilt. On 60 random magnets with small cells, in the DFT code but with older PAW data and coarser k-meshes, the spin–orbit part in its multicollinear form, which we trust less, differed from the projected form's by a median of 21%, and had the other sign for 6. In the projected form, second variation came within 10% of self-consistent runs for 56 of the 58 of those that had both."}, "notes": ["These values belong to the calculated collinear order, which may well not be the real one, and another order would have others.", "The anisotropy is for 0 K, and includes the dipolar energy. We haven't tested the orbital moments against measurements.", "An element's sites are numbered as they come in the structure.", "The remaining notes are on the crystal's structure and ground state.", "Without a U, the gap in r²SCAN+rVV10 of a compound with moments on an open d shell can be several times too narrow.", "r²SCAN+rVV10 can choose the wrong magnetic order, or give one to a crystal that really has none."], "caution": "Some of these results are doubtful; see the notes after them.", "values": {"anisotropy_constant_MJ_per_m3": 0.023, "anisotropy_energy_meV_per_magnetic_atom": 0.022, "easy_axis": "b", "hard_axis": "[3 0 −2]", "direction_is_clear_of_the_known_error": false, "spin_magnetisation_T": 0.23, "orbital_moments_μB": {"spins along b": {"Se1": 0.001, "Se2": 0.006}, "spins along [1 0 0.88]": {"Se1": 0.002, "Se2": 0.006}}}, "structure": {"cell": {"a": 8.277, "b": 3.777, "c": 10.232, "beta": 110.53}, "sites": [["K", "2e", 0.2185, 0.25, 0.2608], ["Cr", "2e", 0.6294, 0.25, 0.1543], ["Ge", "2e", 0.1291, 0.25, 0.5541], ["Se", "2e", 0.1411, 0.25, 0.7951], ["Se", "2e", 0.5905, 0.25, 0.9008], ["Se", "2e", 0.6509, 0.25, 0.4155]], "relaxed_in": "r²SCAN+rVV10", "starting_structure": "a calculated one from the Open Quantum Materials Database"}, "ground_state": {"method": "r²SCAN+rVV10", "program": "dft", "energy_above_hull_meV_per_atom": 16, "magnetic_order": "ferromagnetic", "kind_of_order_is_decided_in_this_method": false}, "notes_on_the_results": {"notes": ["Spin–orbit coupling is added to the collinear state by second variation. In r²SCAN the spin moments within atomic spheres are Cr 2.91, Se1 −0.05, Se2 −0.11 μB. Without spin–orbit coupling, and on a rough k-mesh, the gap is about 0.9 eV.", "The easiest direction comes out as b. Spins along [1 0 0.88] cost 0.0218 meV per magnetic atom more, and along [3 0 −2], the hardest, 0.0676. The barrier between the first two is K = 0.0233 MJ/m³, to within about 0.0007 from the k-points and their smearing. K is less than semilocal functionals usually miss by in an insulator, so which direction is easier isn't settled.", "In meV per magnetic atom, the energy along [1 0 0.88] less that along b is made of +0.0058 from spin–orbit coupling in second variation and +0.0160 from the dipolar fields between the atoms (without a sample's shape). Half the change in each element's spin–orbit energy is K −0.0001, Cr −0.0262, Ge −0.0032, Se +0.0348. That splits what two elements cause together equally between them, and would add up to the first part if second order were exact.", "Orbital moments are means over a site's atoms, projected on orthogonalised (Löwdin) atomic orbitals, in second variation, and positive where parallel to the atom's spin.", "The anisotropy field 2|K|/M would be 0.251 T and the hardness 0.73, but no field, magnetic hardness or energy product is given as a value, since K's sign isn't settled.", "The elements' parts nearly cancel, so second variation may be far off a self-consistent result.", "The dipolar part is summed over the spin density of the run without spin–orbit coupling. It leaves out each atom's field on itself, taking an atom to be all the points that lie nearest to it. With touching spheres as the atoms, it would be +0.0154 meV per magnetic atom, in place of +0.0160.", "In its projected form, r²SCAN sees the spin density only along the direction that is being tested, so a tilt of the spins away from that direction has no exchange field.", "The finest k-mesh has 384 points, with a smearing of 0.05 eV. The directions are compared by their free energies at that smearing. The PAW data and the cutoff, of 528 eV, are the defaults of the DFT code.", "The remaining notes are on the crystal's structure and ground state.", "The magnetic order is undecided, since the lowest states are too close to rank with confidence.", "The gap depends on the order: in r²SCAN+rVV10 and on the same k-points, another state, with opposed spins and no net moment, has a gap that is 0.07 eV wider."]}, "run_times": {"this_property": ["r²SCAN single point (12 atoms, 48 k-points, spin-polarised): 18 s on 4 vCPUs (Intel Xeon).", "NumPy and SciPy, dipolar sum over the spin density: 8 s on 4 vCPUs (Intel Xeon).", "r²SCAN single point with force-theorem magnetic anisotropy, continued from the converged state, 2 runs (12 atoms, 48 k-points, spin-polarised): 49 s and 2.6 min (384-point k-mesh for the non-self-consistent bands) on 4 vCPUs (Intel Xeon).", "Together these used 15 vCPU-minutes."]}}